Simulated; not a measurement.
{"formula": "LaMn4Ge6", "space_group": "Cm", "property": "plasma frequency and Fermi velocity", "method": {"name": "r²SCAN", "program": "The DFT code and BoltzTraP2 26.3.1", "known_error": "In our tests on 28 metals, its plasma frequencies missed the measured ones by 13% in the median and were mostly too high, most of all in the magnets Fe and FeSn, at 1.7 and 2.6 times the measured."}, "notes": ["BoltzTraP2 interpolated the bands from 792 irreducible k-points. The sums over the Fermi surface are at 300 K, without spin–orbit coupling. The plasma frequency is Drude's, unscreened. All electrons are taken to have one mean free path λ, which isn't calculated. Correlations that make electrons heavier are left out.", "These are the figures of the magnetic order that is given, and can change much with that order.", "The remaining notes are on the crystal's structure and ground state.", "r²SCAN can give a metal moments that are too large, or that the real one lacks, and can choose the wrong order.", "r²SCAN's large moments on Mn made several metals' volumes over 5% too large in our tests."], "caution": "The crystal's structure or ground state is in some doubt; see the notes after the results.", "structure": {"cell": {"a": 8.898, "b": 9.735, "c": 6.331, "beta": 132.83}, "sites": [["La", "2a", 0, 0, 0], ["Mn", "2a", 0.2483, 0, 0.6962], ["Mn", "2a", 0.5357, 0, 0.2946], ["Mn", "4b", 0.1154, 0.3372, 0.0473], ["Ge", "2a", 0.5015, 0, 0.646], ["Ge", "2a", 0.8894, 0, 0.3911], ["Ge", "4b", 0.2713, 0.226, 0.5194], ["Ge", "4b", 0.2813, 0.2027, 0.9438]], "relaxed_in": "r²SCAN", "starting_structure": "a calculated one from the Alexandria database"}, "values": {"plasma_frequency_eV": 1.55, "rms_fermi_velocity_1e5_m_per_s": 2.22, "resistivity_times_mean_free_path_1e-16_ohm_m2": 50.9, "lowest_plasma_frequency_eV": 1.29, "highest_plasma_frequency_eV": 1.71, "resistivity_times_mean_free_path_along_best_axis_1e-16_ohm_m2": 42.5, "resistivity_times_mean_free_path_along_worst_axis_1e-16_ohm_m2": 68.9, "spin_polarisation_of_current_percent": -62}, "ground_state": {"method": "r²SCAN", "program": "dft", "energy_above_hull_meV_per_atom": 189, "magnetic_order": "ferrimagnetic", "kind_of_order_is_decided_in_this_method": false}, "notes_on_the_results": {"notes": ["The plasma frequency is 1.71 eV at 20° from a, 1.61 at 20° from the normal to the ab plane and 1.29 along b, with a root mean square of 1.55.", "The resistivity times λ is 42.5 × 10⁻¹⁶ Ω m² at 14° from a, 47.8 at 14° from the normal to the ab plane and 68.9 along b, with a harmonic mean of 50.9.", "The mean plasma frequency is 0.67 eV for the majority spin and 1.39 eV for the minority spin, which add in squares. In these sums the two spins have 0.03 and 0.31 states per eV and atom, with root-mean-square velocities of 3.40 and 2.09 × 10⁵ m/s. With one relaxation time, the current's spin polarisation is 62%, in favour of the minority spin.", "The remaining notes are on the crystal's structure and ground state.", "The crystal's relaxation began in space group I-42m with 11 atoms in the primitive cell, and didn't keep that symmetry.", "The magnetic order is undecided, since the lowest states are too close to rank with confidence."]}, "run_times": {"this_property": ["r²SCAN single point with band energies, 6 runs (11 atoms, 480 k-points, spin-polarised): from 45 s (bands at 116 k-points) to 2.5 min (bands at 320 k-points) on 16 vCPUs, summing to 8.6 min.", "BoltzTraP2, band interpolation and Boltzmann transport, 3 runs (11 atoms, 10 bands): from 4 s (116 irreducible k-points) to 9 s (792 irreducible k-points) on 4 vCPUs, summing to 17 s.", "Together these used 2.3 vCPU-hours."]}}